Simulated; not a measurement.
{"formula": "VCoP", "space_group": "P2_1/m", "property": "orbital make-up of the electronic states", "method": {"name": "r²SCAN, with Löwdin's projections of the states", "program": "our DFT code", "known_error": "In our tests on 61 crystals, our DFT code and VASP agreed within 0.05 eV on a centre and 1 point on a share nine times in ten, but another choice of orbitals often changes a share by 10 to 60% of itself, and typically moves a centre by 0.1 eV, or by 0.3 for an early metal's d and 0.7 for a metal's p."}, "notes": ["Our DFT code projects the states on free atoms' orbitals, made orthogonal by Löwdin's method, and our own script averages over energy, so counts and shares are approximate.", "A shell's centre is the mean energy of the middle 80% of its filled states, over all its element's atoms, and its marks are the means around their 10% and 90% points. Its count includes its share of the bonds, so a formally empty shell has one too.", "Energies are from the Fermi level, and states are counted down to −12 eV, or −17 for V 3d and P 3p. A shell may have gaps between its marks, so its centre is a mean and needn't be a level. Weight in a distant band can pull a mark far out, and the centre too.", "Densities of states are of both spins, and are converged to about 5%, except beside narrow peaks and in dips. Those at the Fermi level are averaged over about 0.1 eV, so beside a steep edge they take in its tail.", "The rest of the states lies in shells that aren't named, such as most elements' outer s, or in no orbital, as between the atoms. Most metals' empty p shells aren't projected on, so their neighbours' counts and shares take in part of that weight.", "The remaining notes are on the crystal's structure and ground state.", "r²SCAN puts the magnetic metals Cr, Fe and Co too low in energy beside many of their compounds, so one that has been made can seem unstable, most of all where that element is among its competing phases.", "r²SCAN can give a metal moments that are too large, or that the real one lacks, and can choose the wrong order."], "caution": "The crystal's structure or ground state is in some doubt; see the notes after the results.", "structure": {"cell": {"a": 5.795, "b": 3.55, "c": 9.946, "beta": 90.28}, "sites": [["V", "2e", 0.0251, 0.25, 0.2125], ["V", "2e", 0.5301, 0.25, 0.118], ["V", "2e", 0.6502, 0.25, 0.4191], ["Co", "2e", 0.0099, 0.25, 0.5889], ["Co", "2e", 0.141, 0.25, 0.9596], ["Co", "2e", 0.6363, 0.25, 0.7077], ["P", "2e", 0.2402, 0.25, 0.4149], ["P", "2e", 0.2671, 0.25, 0.7499], ["P", "2e", 0.7636, 0.25, 0.9168]], "relaxed_in": "r²SCAN", "starting_structure": "a calculated one from the Alexandria database"}, "values": {"filled_shells": {"V 3d": {"electrons_per_atom": 4.1, "centre_eV": -2.31, "lower_mark_eV": -6.1, "upper_mark_eV": -0.5}, "Co 3d": {"electrons_per_atom": 7.9, "centre_eV": -2.46, "lower_mark_eV": -5.1, "upper_mark_eV": -0.9}, "P 3p": {"electrons_per_atom": 3.8, "centre_eV": -5.6, "lower_mark_eV": -7.5, "upper_mark_eV": -3.0}}, "states_at_the_fermi_level_per_eV_per_atom": 0.12, "mean_states_per_eV_per_atom_in_ranges_from_the_fermi_level": {"−1.5 to 0 eV": 0.83, "−0.3 to 0 eV": 0.26, "0 to 0.3 eV": 0.32, "0 to 1.5 eV": 0.83}, "shares_at_the_fermi_level_percent": {"V 3d": 54, "Co 3d": 36, "P 3p": 5, "the rest": 5}, "states_at_the_fermi_level_per_eV_per_atom_of_its_element": {"V 3d": 0.2, "Co 3d": 0.13, "P 3p": 0.019}}, "ground_state": {"method": "r²SCAN", "program": "our DFT code", "energy_above_hull_meV_per_atom": 18, "magnetic_order": "antiferromagnetic"}, "notes_on_the_results": {"notes": ["Within 1.5 eV of the Fermi level the density of states, per eV and atom and averaged over about 0.1 eV, is highest (1.12) at +0.50 eV. Within 1.5 eV of the Fermi level it is lowest (0.12) at the Fermi level.", "The remaining notes are on the crystal's structure and ground state.", "The crystal lies 18 meV per atom above another structure of this formula, one from the Materials Project in space group Pnma.", "The ground state's bands, in r²SCAN, touch or overlap only slightly, and that functional can close a real gap."]}, "run_times": {"this_property": ["Our DFT code, r²SCAN single point with density of states (36 atoms, 180 k-points, 912-point k-mesh for the density of states, spin-polarised): 11 min on 16 vCPUs (Intel Xeon)."]}}